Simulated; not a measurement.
{"formula": "Ca2SiB2O7", "space_group": "P-42_1m", "property": "point defect", "of": {"defect": "N on O's site", "site": ["O", "8f", 0.0788, 0.1763, 0.813]}, "method": {"name": "DD-RSH-CAM supercell at one k-point, with the atoms held where r²SCAN left them after a search in PBEsol, and corrected for its size", "program": "VASP 6.6.1, with our DFT code for the band gap and the permittivities, and pydefect 0.10.1 for the correction", "known_error": "Four deep acceptors' levels were 0.4 to 1.2 eV deeper than measured."}, "notes": ["Each charge's spin was chosen at a k-point that splits degenerate levels, and in PBEsol unless another came close there, so a higher one may be the true one. Only the nearest neighbours are listed, so longer bonds may be left out.", "The remaining notes are on the crystal's structure and ground state.", "The gap in r²SCAN is typically 20 to 30% too narrow, by our tests."], "caution": "Some of these results are doubtful; see the notes after them.", "values": {"host_band_gap_eV": 9.78, "stable_charges": [2, 1, 0, -1], "transition_levels": [{"charges": "+2/+1", "above_valence_band_eV": 2.12, "below_conduction_band_eV": 7.66}, {"charges": "+1/0", "above_valence_band_eV": 2.36, "below_conduction_band_eV": 7.43}, {"charges": "0/-1", "above_valence_band_eV": 4.13, "below_conduction_band_eV": 5.65}]}, "structure": {"cell": {"a": 7.103, "c": 4.806}, "sites": [["Ca", "4e", 0.1604, 0.6604, 0.4895], ["Si", "2a", 0, 0, 0], ["B", "4e", 0.3671, 0.8671, 0.0381], ["O", "2c", 0, 0.5, 0.8413], ["O", "4e", 0.3559, 0.8559, 0.7513], ["O", "8f", 0.0788, 0.1763, 0.813]], "relaxed_in": "r²SCAN", "starting_structure": "a measured one from the Crystallography Open Database"}, "ground_state": {"method": "r²SCAN", "program": "our DFT code", "energy_above_hull_meV_per_atom": 0, "magnetic_order": "none"}, "notes_on_the_results": {"notes": ["Charges from +3 to −1 were calculated, in a supercell of 96 atoms whose images lie 10.0 Å apart. There, at one mean-value k-point, away from Γ, VASP relaxed 18 defect structures with PBEsol, and then, with r²SCAN, the best at each charge that the defect held. A relaxation stops, often at its first step in the second functional, once it is predicted to gain under 4 meV more in the first or 8 meV in the second, and that gain is counted. One that runs out of steps may have up to 50 meV left. The size correction (after Kumagai and Oba) uses a static permittivity of 7.6 to 9.4 by axis. Of three sites it is on the one that is lowest at a charge of −1, by 0.53 and 1.23 eV in PBEsol. Its other charges were started only there, and on another site its levels may differ.", "VASP then ran DD-RSH-CAM on five of the defect's structures and on the perfect cell, with the atoms held. Those are the states that were stable in r²SCAN or might become so, and the hybrid hasn't tested any other charge. The valence-band top is the perfect cell's highest level, moved by r²SCAN's step from its k-point to the true top, and the gap of 9.8 eV is DD-RSH-CAM's by our DFT code. DD-RSH-CAM's share of exact exchange falls from 100% at short range to 33% at long range, which is the inverse of the crystal's electronic permittivity, and is half way between at 0.3 Å.", "As the Fermi level rises through the gap, the defect's charge goes from +2 to +1, then 0, then −1. (+2/+1) lies 2.12 eV above the valence-band top and 7.66 eV below the conduction-band bottom. (+1/0) lies 2.36 eV above the valence-band top and 7.43 eV below the conduction-band bottom. (0/−1) lies 4.13 eV above the valence-band top and 5.65 eV below the conduction-band bottom.", "Counting from the valence-band top, the study from r²SCAN's energies, in HSE06's gap of 7.7 eV, has (+2/+1) at 0.62 eV; (+1/0) at 1.11 eV; (0/−1) at 2.59 eV. That puts (+2/+1) 7.10 eV, (+1/0) 6.61 eV and (0/−1) 5.13 eV below HSE06's conduction-band bottom.", "At a charge of −1, it has 1 B at 1.50 Å, 1 Si at 1.64 Å and 1 Ca at 2.31 Å, where O had 1 B at 1.58 Å, 1 Si at 1.64 Å and 1 Ca at 2.36 Å. At a charge of 0, with one unpaired electron and 78% of the atoms' spin on one N, it has 1 B at 1.56 Å, 1 Si at 1.71 Å and 1 Ca at 2.39 Å, where O had 1 B at 1.58 Å, 1 Si at 1.64 Å and 1 Ca at 2.36 Å. At a charge of +1, with two unpaired electrons and 86% of the atoms' spin on one N and one O, it has 1 B at 1.59 Å, 1 Si at 1.76 Å and 1 Ca at 2.49 Å, where O had 1 B at 1.58 Å, 1 Si at 1.64 Å and 1 Ca at 2.36 Å. At a charge of +2, with one unpaired electron and 85% of the atoms' spin on one N and one O, it has 1 O at 1.39 Å, 1 B at 1.58 Å, 1 Si at 1.81 Å and 1 Ca at 2.51 Å, where O had 1 B at 1.58 Å, 1 Si at 1.64 Å and 1 Ca at 2.36 Å, and one O atom has moved 1.0 Å towards the defect's site.", "At a charge of +2, DD-RSH-CAM leaves a force of 2.0 eV/Å, net of any in the perfect cell, on an atom, so that state might gain up to some tenths of an eV by relaxing.", "In r²SCAN another spin lay about as low at a charge of +1. The hybrid wasn't run with that spin, so such a charge may be more stable than it seems here.", "The charge +1 is stable by only 0.12 eV, which is within this method's error, so it may not be stable at all. In the study in r²SCAN, the last hole at a charge of +2 and +1 is bound hardly more deeply, if at all, than one that traps itself in the perfect crystal, which gains 1.10 eV with its self-interaction avoided. So it may belong or pass to the host, and those charges may not be stable. In our tests on nine oxides of Zn, Cd or main-group metals, DD-RSH-CAM's gap was always wider than the measured one, by 0.7 eV on average. So this gap may be too wide, and levels may lie nearer one edge or both than is given."]}, "run_times": {"this_property": ["Our DFT code, r²SCAN DFPT permittivity and Born charges with their ground state (24 atoms, 48 k-points, further k-points of its own for the field's response): 13 s on 16 vCPUs (AMD EPYC).", "Our DFT code, RPA@r²SCAN dielectric matrix at one q-point with its ground state (24 atoms, 2 k-points, 1,011 empty bands, 150 eV screening cutoff): 22 s on 16 vCPUs (Intel Xeon).", "Our DFT code, DD-RSH-CAM single point (24 atoms, 36 k-points): 69 s on 16 vCPUs (Intel Xeon Platinum 8259CL).", "Our DFT code, DD-RSH-CAM's screened stand-in single point with band energies (24 atoms, 36 k-points, bands at 1 k-point): 77 s on 16 vCPUs (Intel Xeon).", "Our DFT code, r²SCAN single point (24 atoms, 48 k-points): 16 s on 4 vCPUs (Intel Xeon).", "Our DFT code, HSE06 single point with band energies (24 atoms, 36 k-points, bands at 1 k-point): 24 s on 16 vCPUs (AMD EPYC).", "Our DFT code, r²SCAN single point with band energies (24 atoms, 108 k-points, bands at 4 k-points): 21 s on 4 vCPUs (Intel Xeon).", "Our DFT code, r²SCAN DFPT Γ-point phonons, permittivity and Born charges with their ground state (24 atoms, 48 k-points, further k-points of its own for the field's response): 52 s on 16 vCPUs (AMD EPYC).", "pydefect, finite-size charge corrections, 24 runs: 1 to 3 s each on 4 vCPUs (AMD EPYC), summing to 32 s.", "Its runs, timed or not, include those on the perfect crystal, and the semilocal search for the defect's structures."]}}